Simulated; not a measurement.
{"formula": "NdCo12B6", "space_group": "R-3m", "property": "surface energy and work function", "of": {"face": "(0 2 -2 1)", "terminations": ["2 Co, with Co2B at 0.14 Å beneath it as cut", "Nd, with 2 Co at 0.67 Å beneath it as cut"]}, "method": {"name": "r²SCAN on a slab", "program": "our DFT code", "known_error": "In our r²SCAN tests on four faces of Fe and Ni, work functions were 0.25 to 1.0 eV too low, and Fe's mean surface energy matched measurement; other magnets' are untested."}, "notes": ["The slab was started in the crystal's magnetic order, and no other was tried at the face.", "The surface stress is rough: in our test on one face of a metal, it went from 0.8 to 1.9 N/m with the mesh and the thickness.", "The moments are sizes, for each element's outermost atoms, however deep those lie. Each is within a sphere whose radius is about 0.4 of its atom's shortest bond, so a change in that bond at the face changes the value by that alone.", "The cut breaks 32.2 Co–Co (2.47 to 2.52 Å), 18.9 Co–B (2.03 to 2.10 Å), 17.1 Nd–Co (3.11 to 3.23 Å) and 5.7 Nd–B (3.03 Å) bonds per nm², for the two new faces together.", "The slab's two sides differ, so its energy and stress are their means, and any pair of numbers is in the order of the terminations.", "The slab is bare and stoichiometric. A learned potential (PET-OMat) chose its cut and starting positions, from which r²SCAN relaxed it, with its middle held. A reconstruction may have been missed, and no other thickness was tried.", "The remaining notes are on the crystal's structure and ground state.", "Nd is calculated as trivalent, with its 4f electrons held in the core, so their moment and levels are left out. Its PAW file is pslibrary's, regenerated with an added f projector that was set by agreement with VASP.", "r²SCAN can give a metal moments that are too large, or that the real one lacks, and can choose the wrong order."], "structure": {"cell": {"a": 9.386, "c": 7.391}, "sites": [["Nd", "3a", 0, 0, 0], ["Co", "18g", 0.3666, 0, 0.5], ["Co", "18h", 0.0914, 0.9086, 0.3694], ["B", "18h", 0.1479, 0.8521, 0.6227]], "relaxed_in": "r²SCAN", "starting_structure": "a calculated one from the Materials Project", "slab": {"atoms": 57, "thickness_A": 10.7, "surface_cell": {"a": 7.32, "b": 7.32, "gamma": 100.3}}}, "values": {"mean_surface_energy_J_per_m2": 2.41, "work_function_eV": [4.78, 3.57], "mean_tensile_surface_stress_averaged_over_directions_N_per_m": 2.0, "outer_atoms_move_out_from_slab_middle_A": [{"Co": -0.08}, {"Nd": -0.21}], "moment_within_spheres_of_topmost_atoms_μB": [{"Co": 1.83}, {"Co": 1.78}], "their_moment_within_spheres_in_the_crystal_μB": [{"Co": 1.35}, {"Co": 1.35}]}, "ground_state": {"method": "r²SCAN", "program": "our DFT code", "energy_above_hull_meV_per_atom": 0, "magnetic_order_without_4f_moments": "ferromagnetic"}, "run_times": {"this_property": ["The learned potential PET-OMat, first guess at the structure, which DFT may not use (19 atoms): 9 s on 4 vCPUs (AMD EPYC).", "The learned potential PET-OMat, screening and relaxations of candidate slabs, 4 runs: from 42 s (at most 96 atoms, 1 face) to 3.5 min (at most 96 atoms, 10 faces) on 16 vCPUs (AMD EPYC), summing to 8.2 min.", "Our DFT code, r²SCAN relaxation in a fixed cell, 3 runs (spin-polarised, cell with vacuum): from 3.3 min (38 atoms, 49 k-points, 8 steps) to 9.0 min (76 atoms, 20 k-points, 11 steps) on 16 vCPUs, summing to 20 min.", "Our DFT code, r²SCAN relaxation in a fixed cell (57 atoms, 25 k-points, spin-polarised, cell with vacuum, 7 steps): 13 s on one H100 GPU.", "Our DFT code, r²SCAN single point, 6 runs (spin-polarised): from 82 s (19 atoms, 1,200 k-points) to 6.3 min (57 atoms, 80 k-points, cell with vacuum) on 16 vCPUs, summing to 25 min.", "Our DFT code, r²SCAN single point (19 atoms, 1,120 k-points, spin-polarised): 7 s on one H100 GPU.", "Our DFT code, r²SCAN single point (19 atoms, 1,216 k-points, spin-polarised): 8.7 min on 4 vCPUs (Intel Xeon Platinum 8488C).", "Together these used 15 vCPU-hours and 20 s of an H100.", "These runs were for 4 cuts of its faces together."]}}